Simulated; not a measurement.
{"formula": "Cs2Cu2IrO6", "space_group": "R-3m", "property": "orbital make-up of the electronic states", "method": {"name": "r²SCAN+U (U = 3 eV on Cu), with Löwdin's projections of the states", "program": "our DFT code", "known_error": "In our tests on eleven compounds of Cr to Ni, VASP's U, which acts on other orbitals than our DFT code's, gave the d states 1 to 9 points more of the valence edge, in one made the lowest empty state another band's, and moved the d states' centre up by up to 0.4 eV and the anion's p down by up to 0.6 in the five where those were compared, while another choice of orbitals often changes a share by 10 to 60% of itself."}, "notes": ["Our DFT code projects the states on free atoms' orbitals, made orthogonal by Löwdin's method, and our own script averages over energy, so counts and shares are approximate.", "A shell's centre is the mean energy of the middle 80% of its filled states, over all its element's atoms, and its marks are the means around their 10% and 90% points. Its count includes its share of the bonds, so a formally empty shell has one too.", "What a shell has below the lowest energy that is counted, as in the 2s bands of N, O and F, is left out, so its count can be short.", "Energies are from the Fermi level, and states are counted down to −12 eV, or −17 for Cs 5p. A shell may have gaps between its marks, so its centre is a mean and needn't be a level. Weight in a distant band can pull a mark far out, and the centre too.", "The U lowers the filled states of the shell that it acts on and raises the empty ones, so these figures depend on its size.", "Densities of states are of both spins, and are converged to about 5%, except beside narrow peaks and in dips. Those at the Fermi level are averaged over about 0.1 eV, so beside a steep edge they take in its tail.", "The empty d shell of Cs isn't projected on, though those of Ca, Sr and Ba are. So the other atoms' figures take in part of that weight, and can read up to about a fifth higher than they would beside one of those three.", "The rest of the states lies in shells that aren't named, such as most elements' outer s, or in no orbital, as between the atoms. Most metals' empty p shells aren't projected on, so their neighbours' counts and shares take in part of that weight.", "These states are calculated without spin–orbit coupling, which would split Cs 5p and Ir 5d.", "The remaining notes are on the crystal's structure and ground state.", "r²SCAN+U can choose the wrong magnetic order, or give one to a crystal that really has none."], "caution": "The crystal's structure or ground state is in some doubt; see the notes after the results.", "structure": {"cell": {"a": 5.836, "c": 18.475}, "sites": [["Cs", "6c", 0, 0, 0.2122], ["Cu", "6c", 0, 0, 0.3846], ["Ir", "3a", 0, 0, 0], ["O", "18h", 0.1519, 0.8481, 0.0611]], "relaxed_in": "r²SCAN+U (U = 3 eV on Cu)", "starting_structure": "a calculated one from the Alexandria database"}, "values": {"filled_shells": {"Cs 5p": {"electrons_per_atom": 5.9, "centre_eV": -7.7, "lower_mark_eV": -8.3, "upper_mark_eV": -6.2}, "Cu 3d": {"electrons_per_atom": 9.4, "centre_eV": -3.01, "lower_mark_eV": -5.1, "upper_mark_eV": -1.1}, "Ir 5d": {"electrons_per_atom": 6.0, "centre_eV": -5.3, "lower_mark_eV": -7.5, "upper_mark_eV": -0.7}, "O 2p": {"electrons_per_atom": 5.0, "centre_eV": -3.41, "lower_mark_eV": -6.9, "upper_mark_eV": -0.8}}, "states_at_the_fermi_level_per_eV_per_atom": 0.34, "mean_states_per_eV_per_atom_in_ranges_from_the_fermi_level": {"−1.5 to 0 eV": 0.56, "−0.3 to 0 eV": 0.64, "0 to 0.3 eV": 0.22, "0 to 1.5 eV": 0.3}, "shares_at_the_fermi_level_percent": {"O 2p": 50, "Ir 5d": 32, "Cu 3d": 11, "the rest": 7}, "states_at_the_fermi_level_per_eV_per_atom_of_its_element": {"Cu 3d": 0.22, "Ir 5d": 1.2, "O 2p": 0.32}}, "ground_state": {"method": "r²SCAN+U", "program": "our DFT code", "energy_above_hull_meV_per_atom": 110, "magnetic_order": "antiferromagnetic", "kind_of_order_is_decided_in_this_method": false}, "notes_on_the_results": {"notes": ["Within 1.5 eV of the Fermi level the density of states, per eV and atom and averaged over about 0.1 eV, is highest (0.98) at +0.65 eV. It stays above half of that from +0.48 to +0.88 eV. Within 1.5 eV of the Fermi level it is lowest (0.000) at the upper end of that range.", "The remaining notes are on the crystal's structure and ground state.", "The magnetic order is undecided, since the lowest states are too close to rank with confidence.", "The crystal comes out as a metal with its U, which suits insulators: a U favours moments, and an order of charges or orbitals that would open a gap can be missed.", "Spin–orbit coupling takes the ground state's density of states at the Fermi level from 0.34 to 0.43 per eV per atom."]}, "run_times": {"this_property": ["Our DFT code, r²SCAN+U single point with density of states (11 atoms, 7×7×7 k-mesh, 14×14×14 k-mesh for the density of states, spin-polarised): 2.2 min on 16 vCPUs (Intel Xeon)."]}}